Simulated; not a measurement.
{"formula": "BaAl(BO3)F2", "space_group": "P6_3/m", "property": "dielectric response", "method": {"name": "r²SCAN perturbation theory, at 0 K", "program": "dft", "known_error": "In our tests against measurements, in r²SCAN, electronic permittivities of main-group and closed-shell compounds were typically 4% too high (65 crystals), and static ones under 20 were 4% off (85, mostly measured at room temperature)."}, "notes": ["The indices and the reflectance, at normal incidence, hold well below the gap and above the vibrations, and the polarisability is by Clausius and Mossotti's relation. A single permittivity is a mean over directions, and the single index and the reflectance follow from the mean electronic permittivity. The principal indices are listed lowest first, and the birefringence is their spread.", "Tensors have x along a and y in the plane of a and b, and a Born tensor is that of the atom at its site's listed position, with a row for each direction of the field.", "The listed frequencies are harmonic, at Γ and transverse, with each degenerate set given once. Stability away from Γ wasn't calculated.", "The remaining notes are on the crystal's structure and ground state.", "The gap in r²SCAN is typically 20 to 30% too narrow, by our tests."], "structure": {"cell": {"a": 4.887, "c": 9.372}, "sites": [["Ba", "2b", 0, 0, 0], ["Al", "2c", "1/3", "2/3", 0.25], ["B", "2d", "2/3", "1/3", 0.25], ["O", "6h", 0.3829, 0.0555, 0.25], ["F", "4f", "1/3", "2/3", 0.0538]], "relaxed_in": "r²SCAN", "starting_structure": "a calculated one from the Materials Project"}, "values": {"static_permittivity": 8.99, "electronic_permittivity": 2.67, "ionic_permittivity": 6.32, "refractive_index": 1.63, "principal_refractive_indices": [1.607, 1.647, 1.647], "birefringence": 0.04, "reflectance_below_the_gap": 0.058, "electronic_polarisability_Å3_per_formula_unit": 8.27, "static_permittivity_tensor": [[8.84, 0, 0], [0, 8.84, 0], [0, 0, 9.29]], "electronic_permittivity_tensor": [[2.71, 0, 0], [0, 2.71, 0], [0, 0, 2.58]], "born_charges_e": [{"site": "Ba", "mean": 2.71, "tensor": [[2.67, -0.04, 0], [0.04, 2.67, 0], [0, 0, 2.81]]}, {"site": "Al", "mean": 2.85, "tensor": [[2.86, 0.13, 0], [-0.13, 2.86, 0], [0, 0, 2.84]]}, {"site": "B", "mean": 2.12, "tensor": [[2.78, -0.01, 0], [0.01, 2.78, 0], [0, 0, 0.79]]}, {"site": "O", "mean": -1.74, "tensor": [[-1.63, -0.33, 0], [-0.31, -2.36, 0], [0, 0, -1.23]]}, {"site": "F", "mean": -1.23, "tensor": [[-1.16, -0.03, 0], [0.03, -1.16, 0], [0, 0, -1.37]]}], "infrared_active_frequencies_cm-1": [121, 127, 248, 375, 502, 515, 703, 746, 1288], "permittivity_that_each_adds": [2.95, 1.76, 0.28, 0.09, 0.34, 0.48, 0.05, 0.13, 0.25], "other_optical_frequencies_cm-1": [78, 122, 130, 133, 149, 156, 272, 344, 362, 365, 371, 386, 471, 485, 517, 547, 745, 747, 987, 988, 1290], "highest_polar_longitudinal_frequency_cm-1": 1383}, "ground_state": {"method": "r²SCAN", "program": "dft", "energy_above_hull_meV_per_atom": 0, "magnetic_order": "none"}, "notes_on_the_results": {"notes": ["Of the 6.32 that the ions add to the mean permittivity, 2.95 comes from the vibration at 121 cm⁻¹ (kinetic energy 47% Ba, 21% O, 17% F and 10% Al) and 1.76 from that at 127 cm⁻¹ (47% Ba, 25% O and 16% F). The polar vibrations' mean frequency, weighted by what each adds and taken over inverse squares, is 140 cm⁻¹.", "The lowest optical vibration's kinetic energy is 95% Ba, and the highest one's 73% B and 27% O.", "The structure's symmetry forbids piezoelectricity."]}, "run_times": {"this_property": ["r²SCAN DFPT Γ-point phonons, permittivity and Born charges with their ground state (16 atoms, 75 k-points, further k-points of its own for the field's response): 21 s on 16 vCPUs (AMD EPYC)."]}}